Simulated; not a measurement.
{"material": "amorphous SiSnO₄ on GaN", "family": "amorphous insulators on GaN and silicon carbide", "design": {"channel": "GaN", "host": "Sn", "guest": "Si", "share": 0.5, "nitrogen": 0}, "what": "one periodic stack of amorphous SiSnO₄ and GaN(0001), with two interfaces", "formula": "Ga120Sn20H18N120O89Si20", "method": "Quenched from the melt with the learned potential PET-MAD, and partly relaxed in r²SCAN with the channel's inner planes held. The barriers use this stack's line-up, HSE06 edges for the channel, and dielectric-dependent PBE0 edges for the vibrating glass. The channel is two mirrored halves, whose backs are capped with hydrogen and face each other across a gap.", "check_against_measurements": {"summary": "Barriers for holes were compared with 18 photoemission values from three groups, mostly of simple oxides on GaN. A change of insulator within one group's values was 0.63 eV off, against 1.03 eV for predicting no change, but among the metal oxides alone it was hardly better than predicting no change. Barriers for electrons failed the same check (1.6 eV off, no better than no change), and oxynitrides, the interface's own dipole and the other properties are unchecked.", "properties": {"barrier for holes": {"bar": "missed, with an error in a change of 0.63 eV, where 0.5 was allowed and predicting no change gives 1.03", "least_change_taken_as_resolved": "0.65 eV"}}, "failed": {"barrier for electrons": "an error in a change of 1.63 eV, against a bar of 0.50 and 1.60 for predicting no change"}}, "caveats": ["The hybrid's gaps of these glasses can miss those of real films by about 2 eV either way. Silica's is 9.9 eV against a measured 8.9 (Afanas'ev and Stesmans, 2000), and MgO's barriers on GaN are 2.3 eV for holes and 0.1 for electrons, against a measured 1.2 and 2.8 (Supardan and colleagues, 2019)."], "caution": "Some of these results are doubtful; see the notes after them.", "against_photoemission": "This very pair wasn't compared. In the check's SiO₂ on GaN, the barrier for holes is within 0.1 eV of the median of 2 series of measurements (whose values span 1.2 eV). This design may miss by another amount.", "quench_ps": 13.8, "barriers_ev": {"electrons": 1.07, "holes": 1.333}, "r2scan_gap_at_one_k_point_ev": 2.135, "largest_force_left_ev_angstrom": 0.085, "structure_from_learned_potential": {"lattice_angstrom": [[9.567, 5.524, 0.0], [-9.567, 5.524, 0.0], [0.0, 0.0, 48.403]], "sites_fractional": [["Ga", 0.0031, 0.5058, 0.5797], ["Ga", 0.1648, 0.8374, 0.579], ["Ga", 0.994, 0.9947, 0.5795], ["Ga", 0.1684, 0.3347, 0.583], ["Ga", 0.3377, 0.6723, 0.5808], ["Ga", 0.3424, 0.1681, 0.5794], ["Ga", 0.5093, 0.5031, 0.579], ["Ga", 0.6667, 0.8382, 0.5778], ["Ga", 0.5027, 0.0023, 0.5784], ["Ga", 0.6676, 0.3373, 0.5783], ["Ga", 0.8253, 0.6614, 0.5828], ["Ga", 0.8341, 0.1739, 0.5793], ["N", 0.1703, 0.6715, 0.5671], ["N", 0.3338, 0.9992, 0.5659], ["N", 0.1685, 0.1657, 0.5692], ["N", 0.336, 0.5007, 0.5689], ["N", 0.5004, 0.8351, 0.565], ["N", 0.4995, 0.3327, 0.5649], ["N", 0.6708, 0.6757, 0.5654], ["N", 0.8341, 0.0065, 0.5662], ["N", 0.6677, 0.1686, 0.5651], ["N", 0.8351, 0.5034, 0.5666], ["N", 0.9952, 0.8308, 0.5663], ["N", 0.0061, 0.3392, 0.5669], ["Ga", 0.1674, 0.6674, 0.5265], ["Ga", 0.3333, 0.9997, 0.5258], ["Ga", 0.167, 0.1668, 0.5272], ["Ga", 0.3335, 0.5, 0.5272], ["Ga", 0.4999, 0.8333, 0.5256], ["Ga", 0.5, 0.333, 0.5254], ["Ga", 0.6683, 0.6681, 0.5258], ["Ga", 0.8333, 0.0009, 0.526], ["Ga", 0.6669, 0.1666, 0.5256], ["Ga", 0.8337, 0.5013, 0.5264], ["Ga", 0.9985, 0.8323, 0.5264], ["Ga", 0.0012, 0.3343, 0.5265], ["N", 0.0, 0.5, 0.5128], ["N", 0.1667, 0.8333, 0.5128], ["N", 0.0, 0.0, 0.5128], ["N", 0.1667, 0.3333, 0.5128], ["N", 0.3333, 0.6667, 0.5128], ["N", 0.3333, 0.1667, 0.5128], ["N", 0.5, 0.5, 0.5128], ["N", 0.6667, 0.8333, 0.5128], ["N", 0.5, 0.0, 0.5128], ["N", 0.6667, 0.3333, 0.5128], ["N", 0.8333, 0.6667, 0.5128], ["N", 0.8333, 0.1667, 0.5128], ["Ga", 0.0, 0.5, 0.4723], ["Ga", 0.1667, 0.8333, 0.4723], ["Ga", 0.0, 0.0, 0.4723], ["Ga", 0.1667, 0.3333, 0.4723], ["Ga", 0.3333, 0.6667, 0.4723], ["Ga", 0.3333, 0.1667, 0.4723], ["Ga", 0.5, 0.5, 0.4723], ["Ga", 0.6667, 0.8333, 0.4723], ["Ga", 0.5, 0.0, 0.4723], ["Ga", 0.6667, 0.3333, 0.4723], ["Ga", 0.8333, 0.6667, 0.4723], ["Ga", 0.8333, 0.1667, 0.4723], ["N", 0.1667, 0.6667, 0.4591], ["N", 0.3333, 1.0, 0.4591], ["N", 0.1667, 0.1667, 0.4591], ["N", 0.3333, 0.5, 0.4591], ["N", 0.5, 0.8333, 0.4591], ["N", 0.5, 0.3333, 0.4591], ["N", 0.6667, 0.6667, 0.4591], ["N", 0.8333, 1.0, 0.4591], ["N", 0.6667, 0.1667, 0.4591], ["N", 0.8333, 0.5, 0.4591], ["N", 0.0, 0.8333, 0.4591], ["N", 1.0, 0.3333, 0.4591], ["Ga", 0.1667, 0.6667, 0.4187], ["Ga", 0.3333, 1.0, 0.4187], ["Ga", 0.1667, 0.1667, 0.4187], ["Ga", 0.3333, 0.5, 0.4187], ["Ga", 0.5, 0.8333, 0.4187], ["Ga", 0.5, 0.3333, 0.4187], ["Ga", 0.6667, 0.6667, 0.4187], ["Ga", 0.8333, 1.0, 0.4187], ["Ga", 0.6667, 0.1667, 0.4187], ["Ga", 0.8333, 0.5, 0.4187], ["Ga", 0.0, 0.8333, 0.4187], ["Ga", 1.0, 0.3333, 0.4187], ["N", 0.0, 0.5, 0.4055], ["N", 0.1667, 0.8333, 0.4055], ["N", 0.0, 0.0, 0.4055], ["N", 0.1667, 0.3333, 0.4055], ["N", 0.3333, 0.6667, 0.4055], ["N", 0.3333, 0.1667, 0.4055], ["N", 0.5, 0.5, 0.4055], ["N", 0.6667, 0.8333, 0.4055], ["N", 0.5, 0.0, 0.4055], ["N", 0.6667, 0.3333, 0.4055], ["N", 0.8333, 0.6667, 0.4055], ["N", 0.8333, 0.1667, 0.4055], ["Ga", 0.0, 0.5, 0.365], ["Ga", 0.1667, 0.8333, 0.365], ["Ga", 0.0, 0.0, 0.365], ["Ga", 0.1667, 0.3333, 0.365], ["Ga", 0.3333, 0.6667, 0.365], ["Ga", 0.3333, 0.1667, 0.365], ["Ga", 0.5, 0.5, 0.365], ["Ga", 0.6667, 0.8333, 0.365], ["Ga", 0.5, 0.0, 0.365], ["Ga", 0.6667, 0.3333, 0.365], ["Ga", 0.8333, 0.6667, 0.365], ["Ga", 0.8333, 0.1667, 0.365], ["N", 0.1667, 0.6667, 0.3518], ["N", 0.3333, 1.0, 0.3518], ["N", 0.1667, 0.1667, 0.3518], ["N", 0.3333, 0.5, 0.3518], ["N", 0.5, 0.8333, 0.3518], ["N", 0.5, 0.3333, 0.3518], ["N", 0.6667, 0.6667, 0.3518], ["N", 0.8333, 1.0, 0.3518], ["N", 0.6667, 0.1667, 0.3518], ["N", 0.8333, 0.5, 0.3518], ["N", 0.0, 0.8333, 0.3518], ["N", 1.0, 0.3333, 0.3518], ["H", 0.3333, 1.0, 0.3307], ["H", 0.1667, 0.1667, 0.3307], ["H", 0.3333, 0.5, 0.3307], ["H", 0.5, 0.8333, 0.3307], ["H", 0.6667, 0.6667, 0.3307], ["H", 0.6667, 0.1667, 0.3307], ["H", 0.8333, 0.5, 0.3307], ["H", 0.0, 0.8333, 0.3307], ["H", 1.0, 0.3333, 0.3307], ["Ga", 0.9949, 0.4975, 0.0031], ["Ga", 0.1632, 0.8263, 0.003], ["Ga", 0.9928, 0.9952, 0.0013], ["Ga", 0.1647, 0.3379, 0.9974], ["Ga", 0.328, 0.6632, 0.0], ["Ga", 0.332, 0.1631, 0.9964], ["Ga", 0.4929, 0.492, 0.9988], ["Ga", 0.667, 0.836, 0.9989], ["Ga", 0.4994, 0.9982, 0.0062], ["Ga", 0.6679, 0.3351, 0.0012], ["Ga", 0.8366, 0.6655, 0.9999], ["Ga", 0.8321, 0.1655, 0.0002], ["N", 0.1641, 0.6627, 0.0154], ["N", 0.3322, 0.0007, 0.0129], ["N", 0.1668, 0.167, 0.0096], ["N", 0.3322, 0.4986, 0.0133], ["N", 0.4964, 0.8296, 0.0133], ["N", 0.4955, 0.3257, 0.0124], ["N", 0.6642, 0.6638, 0.0107], ["N", 0.8292, 0.9998, 0.0142], ["N", 0.6642, 0.1656, 0.0142], ["N", 0.8307, 0.5008, 0.0148], ["N", 0.9992, 0.8323, 0.0147], ["N", 0.9973, 0.3302, 0.014], ["Ga", 0.1669, 0.666, 0.0546], ["Ga", 0.3324, 0.0011, 0.0541], ["Ga", 0.1673, 0.1677, 0.0522], ["Ga", 0.3329, 0.4994, 0.0532], ["Ga", 0.4995, 0.8311, 0.0541], ["Ga", 0.499, 0.332, 0.0531], ["Ga", 0.6661, 0.666, 0.0525], ["Ga", 0.8325, 0.0001, 0.0539], ["Ga", 0.6681, 0.1679, 0.0545], ["Ga", 0.8334, 0.5008, 0.0545], ["Ga", 0.9993, 0.8328, 0.0543], ["Ga", 0.0003, 0.3326, 0.0537], ["N", 0.0, 0.5, 0.0669], ["N", 0.1667, 0.8333, 0.0669], ["N", 0.0, 0.0, 0.0669], ["N", 0.1667, 0.3333, 0.0669], ["N", 0.3333, 0.6667, 0.0669], ["N", 0.3333, 0.1667, 0.0669], ["N", 0.5, 0.5, 0.0669], ["N", 0.6667, 0.8333, 0.0669], ["N", 0.5, 0.0, 0.0669], ["N", 0.6667, 0.3333, 0.0669], ["N", 0.8333, 0.6667, 0.0669], ["N", 0.8333, 0.1667, 0.0669], ["Ga", 0.0, 0.5, 0.1073], ["Ga", 0.1667, 0.8333, 0.1073], ["Ga", 0.0, 0.0, 0.1073], ["Ga", 0.1667, 0.3333, 0.1073], ["Ga", 0.3333, 0.6667, 0.1073], ["Ga", 0.3333, 0.1667, 0.1073], ["Ga", 0.5, 0.5, 0.1073], ["Ga", 0.6667, 0.8333, 0.1073], ["Ga", 0.5, 0.0, 0.1073], ["Ga", 0.6667, 0.3333, 0.1073], ["Ga", 0.8333, 0.6667, 0.1073], ["Ga", 0.8333, 0.1667, 0.1073], ["N", 0.1667, 0.6667, 0.1205], ["N", 0.3333, 1.0, 0.1205], ["N", 0.1667, 0.1667, 0.1205], ["N", 0.3333, 0.5, 0.1205], ["N", 0.5, 0.8333, 0.1205], ["N", 0.5, 0.3333, 0.1205], ["N", 0.6667, 0.6667, 0.1205], ["N", 0.8333, 1.0, 0.1205], ["N", 0.6667, 0.1667, 0.1205], ["N", 0.8333, 0.5, 0.1205], ["N", 0.0, 0.8333, 0.1205], ["N", 1.0, 0.3333, 0.1205], ["Ga", 0.1667, 0.6667, 0.161], ["Ga", 0.3333, 1.0, 0.161], ["Ga", 0.1667, 0.1667, 0.161], ["Ga", 0.3333, 0.5, 0.161], ["Ga", 0.5, 0.8333, 0.161], ["Ga", 0.5, 0.3333, 0.161], ["Ga", 0.6667, 0.6667, 0.161], ["Ga", 0.8333, 1.0, 0.161], ["Ga", 0.6667, 0.1667, 0.161], ["Ga", 0.8333, 0.5, 0.161], ["Ga", 0.0, 0.8333, 0.161], ["Ga", 1.0, 0.3333, 0.161], ["N", 0.0, 0.5, 0.1742], ["N", 0.1667, 0.8333, 0.1742], ["N", 0.0, 0.0, 0.1742], ["N", 0.1667, 0.3333, 0.1742], ["N", 0.3333, 0.6667, 0.1742], ["N", 0.3333, 0.1667, 0.1742], ["N", 0.5, 0.5, 0.1742], ["N", 0.6667, 0.8333, 0.1742], ["N", 0.5, 0.0, 0.1742], ["N", 0.6667, 0.3333, 0.1742], ["N", 0.8333, 0.6667, 0.1742], ["N", 0.8333, 0.1667, 0.1742], ["Ga", 0.0, 0.5, 0.2146], ["Ga", 0.1667, 0.8333, 0.2146], ["Ga", 0.0, 0.0, 0.2146], ["Ga", 0.1667, 0.3333, 0.2146], ["Ga", 0.3333, 0.6667, 0.2146], ["Ga", 0.3333, 0.1667, 0.2146], ["Ga", 0.5, 0.5, 0.2146], ["Ga", 0.6667, 0.8333, 0.2146], ["Ga", 0.5, 0.0, 0.2146], ["Ga", 0.6667, 0.3333, 0.2146], ["Ga", 0.8333, 0.6667, 0.2146], ["Ga", 0.8333, 0.1667, 0.2146], ["N", 0.1667, 0.6667, 0.2279], ["N", 0.3333, 1.0, 0.2279], ["N", 0.1667, 0.1667, 0.2279], ["N", 0.3333, 0.5, 0.2279], ["N", 0.5, 0.8333, 0.2279], ["N", 0.5, 0.3333, 0.2279], ["N", 0.6667, 0.6667, 0.2279], ["N", 0.8333, 1.0, 0.2279], ["N", 0.6667, 0.1667, 0.2279], ["N", 0.8333, 0.5, 0.2279], ["N", 0.0, 0.8333, 0.2279], ["N", 1.0, 0.3333, 0.2279], ["H", 0.3333, 1.0, 0.2489], ["H", 0.1667, 0.1667, 0.2489], ["H", 0.3333, 0.5, 0.2489], ["H", 0.5, 0.8333, 0.2489], ["H", 0.6667, 0.6667, 0.2489], ["H", 0.6667, 0.1667, 0.2489], ["H", 0.8333, 0.5, 0.2489], ["H", 0.0, 0.8333, 0.2489], ["H", 1.0, 0.3333, 0.2489], ["O", 0.79, 0.187, 0.7105], ["O", 0.7838, 0.9823, 0.7811], ["O", 0.7888, 0.6575, 0.7081], ["O", 0.4229, 0.0982, 0.8576], ["Si", 0.461, 0.4789, 0.933], ["O", 0.4313, 0.1094, 0.6613], ["O", 0.1464, 0.3727, 0.9613], ["O", 0.0638, 0.0822, 0.774], ["O", 0.9505, 0.8174, 0.6694], ["O", 0.6407, 0.3696, 0.7133], ["O", 0.4991, 0.6413, 0.9331], ["Sn", 0.6491, 0.0186, 0.6855], ["Sn", 0.7461, 0.3222, 0.8342], ["O", 0.6529, 0.3467, 0.8663], ["Si", 0.196, 0.6011, 0.739], ["O", 0.8581, 0.1978, 0.6175], ["Si", 0.6283, 0.7984, 0.933], ["Sn", 0.3442, 0.4195, 0.7198], ["O", 0.2507, 0.9621, 0.7509], ["Si", 0.201, 0.9256, 0.9417], ["O", 0.5448, 0.4395, 0.7871], ["Si", 0.579, 0.4931, 0.638], ["O", 0.1893, 0.6428, 0.7709], ["O", 0.4811, 0.7182, 0.7924], ["Si", 0.7233, 0.2303, 0.9476], ["O", 0.9999, 0.5234, 0.6178], ["O", 0.2987, 0.7329, 0.72], ["O", 0.0604, 0.7582, 0.7135], ["O", 0.5602, 0.1044, 0.9435], ["O", 0.9672, 0.932, 0.7204], ["O", 0.8133, 0.9878, 0.6637], ["O", 0.7971, 0.3103, 0.9192], ["O", 0.8724, 0.707, 0.6203], ["O", 0.7646, 0.6876, 0.7965], ["O", 0.173, 0.8206, 0.9659], ["O", 0.3253, 0.3948, 0.9138], ["O", 0.6462, 0.8335, 0.617], ["Si", 0.4867, 0.2491, 0.872], ["Sn", 0.3101, 0.4209, 0.8738], ["O", 0.1258, 0.3034, 0.8584], ["O", 0.7804, 0.4595, 0.8059], ["Sn", 0.2659, 0.8834, 0.7093], ["O", 0.4904, 0.9059, 0.8614], ["O", 0.6491, 0.9156, 0.7197], ["Si", 0.7238, 0.6239, 0.9034], ["O", 0.3443, 0.2703, 0.7485], ["O", 0.8674, 0.6177, 0.9036], ["O", 0.6816, 0.2913, 0.6145], ["Sn", 0.2905, 0.557, 0.7903], ["Sn", 0.9196, 0.5084, 0.9275], ["O", 0.9494, 0.9769, 0.6175], ["O", 0.4664, 0.2206, 0.9059], ["O", 0.7714, 0.77, 0.9263], ["O", 0.5176, 0.8606, 0.662], ["O", 0.0097, 0.5106, 0.9651], ["Sn", 0.6759, 0.7988, 0.8023], ["Si", 0.3861, 0.3163, 0.7822], ["Si", 0.6794, 0.523, 0.7258], ["Si", 0.9133, 0.8209, 0.9463], ["Si", 0.4792, 0.0089, 0.8403], ["Sn", 0.269, 0.3596, 0.6568], ["O", 0.3909, 0.3352, 0.6871], ["O", 0.6698, 0.6683, 0.8776], ["O", 0.2063, 0.844, 0.6664], ["Si", 0.9413, 0.792, 0.7045], ["O", 0.5844, 0.3632, 0.6524], ["O", 0.4074, 0.3265, 0.8611], ["O", 0.6057, 0.4917, 0.9204], ["Si", 0.5066, 0.8466, 0.6291], ["O", 0.3957, 0.1612, 0.6164], ["O", 0.9323, 0.9432, 0.9661], ["O", 0.5171, 0.9899, 0.6163], ["O", 0.5803, 0.1042, 0.7661], ["Si", 0.0497, 0.3384, 0.8333], ["Sn", 0.999, 0.3055, 0.7101], ["Sn", 0.4725, 0.2132, 0.6984], ["O", 0.1325, 0.239, 0.7192], ["O", 0.369, 0.1769, 0.7964], ["Sn", 0.5738, 0.788, 0.8691], ["O", 0.7099, 0.3513, 0.9646], ["Sn", 0.9729, 0.1386, 0.6405], ["O", 0.6761, 0.1904, 0.659], ["O", 0.1542, 0.4893, 0.8204], ["O", 0.141, 0.3146, 0.6217], ["O", 0.4184, 0.449, 0.6299], ["Sn", 0.1469, 0.0758, 0.7378], ["O", 0.283, 0.5158, 0.7463], ["O", 0.4405, 0.4183, 0.964], ["O", 0.2934, 0.6478, 0.9633], ["O", 0.8751, 0.6752, 0.962], ["O", 0.2614, 0.068, 0.7038], ["O", 0.9211, 0.3475, 0.8474], ["O", 0.4872, 0.0381, 0.7075], ["O", 0.5425, 0.5383, 0.7298], ["Sn", 0.8624, 0.355, 0.6429], ["O", 0.6455, 0.6314, 0.6566], ["Sn", 0.3905, 0.0248, 0.7809], ["O", 0.9807, 0.2883, 0.6672], ["Si", 0.7135, 0.529, 0.7863], ["O", 0.6267, 0.8806, 0.9064], ["O", 0.0541, 0.8868, 0.9274], ["Sn", 0.2398, 0.0172, 0.645], ["O", 0.3733, 0.9234, 0.8147], ["O", 0.1562, 0.1394, 0.6551], ["O", 0.3941, 0.6142, 0.8634], ["O", 0.6484, 0.8649, 0.9627], ["O", 0.1517, 0.8596, 0.6171], ["Si", 0.9498, 0.1253, 0.7819], ["Si", 0.1556, 0.516, 0.9508], ["O", 0.3152, 0.948, 0.9184], ["Sn", 0.0191, 0.693, 0.6452], ["O", 0.1099, 0.5348, 0.9196], ["Si", 0.5546, 0.2115, 0.638], ["O", 0.9085, 0.5187, 0.6668], ["O", 0.0482, 0.4865, 0.7253], ["O", 0.2442, 0.4612, 0.6877], ["O", 0.6357, 0.5114, 0.6063], ["O", 0.982, 0.2094, 0.8106], ["O", 0.2906, 0.3761, 0.7941], ["O", 0.3678, 0.7098, 0.6179], ["O", 0.711, 0.8706, 0.8392], ["O", 0.8083, 0.1699, 0.9634], ["Si", 0.4308, 0.1049, 0.9284], ["O", 0.7598, 0.5329, 0.7547], ["Sn", 0.7957, 0.8139, 0.6436], ["Sn", 0.7114, 0.0648, 0.7471], ["O", 0.3153, 0.0954, 0.9548], ["O", 0.9158, 0.2052, 0.7567], ["O", 0.6269, 0.1242, 0.8257]]}, "structure_after_r2scan": {"lattice_angstrom": [[9.567, 5.524, 0.0], [-9.567, 5.524, 0.0], [0.0, 0.0, 48.403]], "sites_fractional": [["Ga", 0.0037, 0.5051, 0.5796], ["Ga", 0.1659, 0.8371, 0.5788], ["Ga", 0.9949, 0.994, 0.5791], ["Ga", 0.1688, 0.3339, 0.5828], ["Ga", 0.3383, 0.672, 0.5809], ["Ga", 0.343, 0.1678, 0.5795], ["Ga", 0.51, 0.5035, 0.5786], ["Ga", 0.667, 0.8376, 0.5777], ["Ga", 0.5034, 0.0015, 0.5785], ["Ga", 0.6676, 0.3363, 0.5784], ["Ga", 0.8265, 0.6615, 0.5824], ["Ga", 0.8344, 0.1729, 0.5788], ["N", 0.171, 0.6711, 0.5671], ["N", 0.3349, 0.9995, 0.566], ["N", 0.1692, 0.1652, 0.569], ["N", 0.3366, 0.5005, 0.5689], ["N", 0.5009, 0.8346, 0.5649], ["N", 0.5003, 0.3326, 0.5649], ["N", 0.672, 0.6756, 0.5652], ["N", 0.8346, 0.0058, 0.566], ["N", 0.6681, 0.1683, 0.5652], ["N", 0.8351, 0.5026, 0.5667], ["N", 0.9964, 0.8305, 0.5662], ["N", 0.0068, 0.3387, 0.5669], ["Ga", 0.1676, 0.6675, 0.5265], ["Ga", 0.3336, 0.9998, 0.5259], ["Ga", 0.1672, 0.1668, 0.5271], ["Ga", 0.3335, 0.5, 0.5272], ["Ga", 0.5, 0.8333, 0.5255], ["Ga", 0.5, 0.3329, 0.5254], ["Ga", 0.6686, 0.6683, 0.5257], ["Ga", 0.8332, 0.0008, 0.5259], ["Ga", 0.6669, 0.1666, 0.5256], ["Ga", 0.8337, 0.5012, 0.5264], ["Ga", 0.9987, 0.8323, 0.5263], ["Ga", 0.0014, 0.3344, 0.5265], ["N", 0.0, 0.5, 0.5128], ["N", 0.1667, 0.8333, 0.5128], ["N", 0.0, 0.0, 0.5128], ["N", 0.1667, 0.3333, 0.5128], ["N", 0.3333, 0.6667, 0.5128], ["N", 0.3333, 0.1667, 0.5128], ["N", 0.5, 0.5, 0.5128], ["N", 0.6667, 0.8333, 0.5128], ["N", 0.5, 0.0, 0.5128], ["N", 0.6667, 0.3333, 0.5128], ["N", 0.8333, 0.6667, 0.5128], ["N", 0.8333, 0.1667, 0.5128], ["Ga", 0.0, 0.5, 0.4723], ["Ga", 0.1667, 0.8333, 0.4723], ["Ga", 0.0, 0.0, 0.4723], ["Ga", 0.1667, 0.3333, 0.4723], ["Ga", 0.3333, 0.6667, 0.4723], ["Ga", 0.3333, 0.1667, 0.4723], ["Ga", 0.5, 0.5, 0.4723], ["Ga", 0.6667, 0.8333, 0.4723], ["Ga", 0.5, 0.0, 0.4723], ["Ga", 0.6667, 0.3333, 0.4723], ["Ga", 0.8333, 0.6667, 0.4723], ["Ga", 0.8333, 0.1667, 0.4723], ["N", 0.1667, 0.6667, 0.4591], ["N", 0.3333, 1.0, 0.4591], ["N", 0.1667, 0.1667, 0.4591], ["N", 0.3333, 0.5, 0.4591], ["N", 0.5, 0.8333, 0.4591], ["N", 0.5, 0.3333, 0.4591], ["N", 0.6667, 0.6667, 0.4591], ["N", 0.8333, 1.0, 0.4591], ["N", 0.6667, 0.1667, 0.4591], ["N", 0.8333, 0.5, 0.4591], ["N", 0.0, 0.8333, 0.4591], ["N", 1.0, 0.3333, 0.4591], ["Ga", 0.1667, 0.6667, 0.4187], ["Ga", 0.3333, 1.0, 0.4187], ["Ga", 0.1667, 0.1667, 0.4187], ["Ga", 0.3333, 0.5, 0.4187], ["Ga", 0.5, 0.8333, 0.4187], ["Ga", 0.5, 0.3333, 0.4187], ["Ga", 0.6667, 0.6667, 0.4187], ["Ga", 0.8333, 1.0, 0.4187], ["Ga", 0.6667, 0.1667, 0.4187], ["Ga", 0.8333, 0.5, 0.4187], ["Ga", 0.0, 0.8333, 0.4187], ["Ga", 1.0, 0.3333, 0.4187], ["N", 0.0, 0.5, 0.4055], ["N", 0.1667, 0.8333, 0.4055], ["N", 0.0, 0.0, 0.4055], ["N", 0.1667, 0.3333, 0.4055], ["N", 0.3333, 0.6667, 0.4055], ["N", 0.3333, 0.1667, 0.4055], ["N", 0.5, 0.5, 0.4055], ["N", 0.6667, 0.8333, 0.4055], ["N", 0.5, 0.0, 0.4055], ["N", 0.6667, 0.3333, 0.4055], ["N", 0.8333, 0.6667, 0.4055], ["N", 0.8333, 0.1667, 0.4055], ["Ga", 0.0, 0.5, 0.365], ["Ga", 0.1667, 0.8333, 0.365], ["Ga", 0.0, 0.0, 0.365], ["Ga", 0.1667, 0.3333, 0.365], ["Ga", 0.3333, 0.6667, 0.365], ["Ga", 0.3333, 0.1667, 0.365], ["Ga", 0.5, 0.5, 0.365], ["Ga", 0.6667, 0.8333, 0.365], ["Ga", 0.5, 0.0, 0.365], ["Ga", 0.6667, 0.3333, 0.365], ["Ga", 0.8333, 0.6667, 0.365], ["Ga", 0.8333, 0.1667, 0.365], ["N", 0.1667, 0.6667, 0.3518], ["N", 0.3333, 1.0, 0.3518], ["N", 0.1667, 0.1667, 0.3518], ["N", 0.3333, 0.5, 0.3518], ["N", 0.5, 0.8333, 0.3518], ["N", 0.5, 0.3333, 0.3518], ["N", 0.6667, 0.6667, 0.3518], ["N", 0.8333, 1.0, 0.3518], ["N", 0.6667, 0.1667, 0.3518], ["N", 0.8333, 0.5, 0.3518], ["N", 0.0, 0.8333, 0.3518], ["N", 1.0, 0.3333, 0.3518], ["H", 0.3333, 1.0, 0.3307], ["H", 0.1667, 0.1667, 0.3307], ["H", 0.3333, 0.5, 0.3307], ["H", 0.5, 0.8333, 0.3307], ["H", 0.6667, 0.6667, 0.3307], ["H", 0.6667, 0.1667, 0.3307], ["H", 0.8333, 0.5, 0.3307], ["H", 0.0, 0.8333, 0.3307], ["H", 1.0, 0.3333, 0.3307], ["Ga", 0.9952, 0.4981, 0.0017], ["Ga", 0.1632, 0.8271, 0.0026], ["Ga", 0.9936, 0.996, 0.0009], ["Ga", 0.1653, 0.3372, 0.9977], ["Ga", 0.3278, 0.6626, 0.9995], ["Ga", 0.3331, 0.1643, 0.9969], ["Ga", 0.4935, 0.4923, 0.9989], ["Ga", 0.6667, 0.8354, 0.9988], ["Ga", 0.5001, 0.9992, 0.0053], ["Ga", 0.6688, 0.3352, 0.0008], ["Ga", 0.8364, 0.6671, 0.0004], ["Ga", 0.8326, 0.1653, 0.0001], ["N", 0.1638, 0.6626, 0.0148], ["N", 0.3328, 0.0011, 0.0129], ["N", 0.1673, 0.1671, 0.01], ["N", 0.3326, 0.4987, 0.0133], ["N", 0.4963, 0.83, 0.0128], ["N", 0.4972, 0.3266, 0.0125], ["N", 0.6638, 0.664, 0.0111], ["N", 0.8297, 0.9993, 0.0141], ["N", 0.6649, 0.1658, 0.0142], ["N", 0.8321, 0.5013, 0.0144], ["N", 0.0004, 0.834, 0.0148], ["N", 0.9977, 0.3315, 0.0137], ["Ga", 0.1665, 0.6655, 0.0542], ["Ga", 0.3326, 0.0011, 0.054], ["Ga", 0.1673, 0.1677, 0.0523], ["Ga", 0.3329, 0.4995, 0.0531], ["Ga", 0.4993, 0.8312, 0.0538], ["Ga", 0.4993, 0.3322, 0.0531], ["Ga", 0.666, 0.666, 0.0526], ["Ga", 0.8326, 0.0001, 0.0538], ["Ga", 0.6679, 0.1678, 0.0543], ["Ga", 0.8338, 0.5008, 0.0541], ["Ga", 0.9995, 0.8332, 0.0542], ["Ga", 0.0002, 0.3331, 0.0535], ["N", 0.0, 0.5, 0.0669], ["N", 0.1667, 0.8333, 0.0669], ["N", 0.0, 0.0, 0.0669], ["N", 0.1667, 0.3333, 0.0669], ["N", 0.3333, 0.6667, 0.0669], ["N", 0.3333, 0.1667, 0.0669], ["N", 0.5, 0.5, 0.0669], ["N", 0.6667, 0.8333, 0.0669], ["N", 0.5, 0.0, 0.0669], ["N", 0.6667, 0.3333, 0.0669], ["N", 0.8333, 0.6667, 0.0669], ["N", 0.8333, 0.1667, 0.0669], ["Ga", 0.0, 0.5, 0.1073], ["Ga", 0.1667, 0.8333, 0.1073], ["Ga", 0.0, 0.0, 0.1073], ["Ga", 0.1667, 0.3333, 0.1073], ["Ga", 0.3333, 0.6667, 0.1073], ["Ga", 0.3333, 0.1667, 0.1073], ["Ga", 0.5, 0.5, 0.1073], ["Ga", 0.6667, 0.8333, 0.1073], ["Ga", 0.5, 0.0, 0.1073], ["Ga", 0.6667, 0.3333, 0.1073], ["Ga", 0.8333, 0.6667, 0.1073], ["Ga", 0.8333, 0.1667, 0.1073], ["N", 0.1667, 0.6667, 0.1205], ["N", 0.3333, 1.0, 0.1205], ["N", 0.1667, 0.1667, 0.1205], ["N", 0.3333, 0.5, 0.1205], ["N", 0.5, 0.8333, 0.1205], ["N", 0.5, 0.3333, 0.1205], ["N", 0.6667, 0.6667, 0.1205], ["N", 0.8333, 1.0, 0.1205], ["N", 0.6667, 0.1667, 0.1205], ["N", 0.8333, 0.5, 0.1205], ["N", 0.0, 0.8333, 0.1205], ["N", 1.0, 0.3333, 0.1205], ["Ga", 0.1667, 0.6667, 0.161], ["Ga", 0.3333, 1.0, 0.161], ["Ga", 0.1667, 0.1667, 0.161], ["Ga", 0.3333, 0.5, 0.161], ["Ga", 0.5, 0.8333, 0.161], ["Ga", 0.5, 0.3333, 0.161], ["Ga", 0.6667, 0.6667, 0.161], ["Ga", 0.8333, 1.0, 0.161], ["Ga", 0.6667, 0.1667, 0.161], ["Ga", 0.8333, 0.5, 0.161], ["Ga", 0.0, 0.8333, 0.161], ["Ga", 1.0, 0.3333, 0.161], ["N", 0.0, 0.5, 0.1742], ["N", 0.1667, 0.8333, 0.1742], ["N", 0.0, 0.0, 0.1742], ["N", 0.1667, 0.3333, 0.1742], ["N", 0.3333, 0.6667, 0.1742], ["N", 0.3333, 0.1667, 0.1742], ["N", 0.5, 0.5, 0.1742], ["N", 0.6667, 0.8333, 0.1742], ["N", 0.5, 0.0, 0.1742], ["N", 0.6667, 0.3333, 0.1742], ["N", 0.8333, 0.6667, 0.1742], ["N", 0.8333, 0.1667, 0.1742], ["Ga", 0.0, 0.5, 0.2146], ["Ga", 0.1667, 0.8333, 0.2146], ["Ga", 0.0, 0.0, 0.2146], ["Ga", 0.1667, 0.3333, 0.2146], ["Ga", 0.3333, 0.6667, 0.2146], ["Ga", 0.3333, 0.1667, 0.2146], ["Ga", 0.5, 0.5, 0.2146], ["Ga", 0.6667, 0.8333, 0.2146], ["Ga", 0.5, 0.0, 0.2146], ["Ga", 0.6667, 0.3333, 0.2146], ["Ga", 0.8333, 0.6667, 0.2146], ["Ga", 0.8333, 0.1667, 0.2146], ["N", 0.1667, 0.6667, 0.2279], ["N", 0.3333, 1.0, 0.2279], ["N", 0.1667, 0.1667, 0.2279], ["N", 0.3333, 0.5, 0.2279], ["N", 0.5, 0.8333, 0.2279], ["N", 0.5, 0.3333, 0.2279], ["N", 0.6667, 0.6667, 0.2279], ["N", 0.8333, 1.0, 0.2279], ["N", 0.6667, 0.1667, 0.2279], ["N", 0.8333, 0.5, 0.2279], ["N", 0.0, 0.8333, 0.2279], ["N", 1.0, 0.3333, 0.2279], ["H", 0.3333, 1.0, 0.2489], ["H", 0.1667, 0.1667, 0.2489], ["H", 0.3333, 0.5, 0.2489], ["H", 0.5, 0.8333, 0.2489], ["H", 0.6667, 0.6667, 0.2489], ["H", 0.6667, 0.1667, 0.2489], ["H", 0.8333, 0.5, 0.2489], ["H", 0.0, 0.8333, 0.2489], ["H", 1.0, 0.3333, 0.2489], ["O", 0.8007, 0.1827, 0.7107], ["O", 0.7824, 0.9628, 0.7814], ["O", 0.7845, 0.647, 0.7075], ["O", 0.4227, 0.0853, 0.8571], ["Si", 0.4677, 0.4777, 0.9327], ["O", 0.4313, 0.113, 0.6619], ["O", 0.148, 0.3667, 0.9613], ["O", 0.0609, 0.0674, 0.7746], ["O", 0.9492, 0.8115, 0.6693], ["O", 0.6363, 0.3602, 0.7139], ["O", 0.5046, 0.6396, 0.9319], ["Sn", 0.6519, 0.0175, 0.6856], ["Sn", 0.7448, 0.3044, 0.8332], ["O", 0.6533, 0.3351, 0.8648], ["Si", 0.1975, 0.5951, 0.7404], ["O", 0.8569, 0.1957, 0.617], ["Si", 0.634, 0.7966, 0.9323], ["Sn", 0.3384, 0.4051, 0.7215], ["O", 0.2471, 0.9486, 0.7506], ["Si", 0.2028, 0.9231, 0.9412], ["O", 0.5457, 0.4153, 0.7865], ["Si", 0.5763, 0.4964, 0.6387], ["O", 0.1984, 0.6406, 0.7723], ["O", 0.4816, 0.7007, 0.7932], ["Si", 0.7223, 0.225, 0.9476], ["O", 0.0007, 0.5213, 0.6177], ["O", 0.2967, 0.7238, 0.7205], ["O", 0.0576, 0.7476, 0.7125], ["O", 0.5592, 0.098, 0.944], ["O", 0.9624, 0.9199, 0.7206], ["O", 0.8149, 0.9869, 0.6633], ["O", 0.7951, 0.2988, 0.9185], ["O", 0.8723, 0.7032, 0.6201], ["O", 0.7584, 0.6647, 0.7991], ["O", 0.1766, 0.8197, 0.9657], ["O", 0.3332, 0.3909, 0.9135], ["O", 0.647, 0.8324, 0.6168], ["Si", 0.4876, 0.2373, 0.8711], ["Sn", 0.3143, 0.4115, 0.8734], ["O", 0.1262, 0.2936, 0.8601], ["O", 0.7836, 0.4385, 0.8041], ["Sn", 0.2635, 0.8736, 0.7093], ["O", 0.4867, 0.89, 0.8609], ["O", 0.6501, 0.9119, 0.7196], ["Si", 0.7304, 0.621, 0.904], ["O", 0.3424, 0.2546, 0.7485], ["O", 0.8733, 0.6122, 0.9037], ["O", 0.6804, 0.2934, 0.6149], ["Sn", 0.2902, 0.5434, 0.7913], ["Sn", 0.9272, 0.4955, 0.9241], ["O", 0.9492, 0.9746, 0.617], ["O", 0.4713, 0.2138, 0.9051], ["O", 0.7771, 0.7691, 0.9259], ["O", 0.5208, 0.8605, 0.662], ["O", 0.0124, 0.5085, 0.9632], ["Sn", 0.6764, 0.7826, 0.8029], ["Si", 0.3847, 0.2985, 0.7824], ["Si", 0.6767, 0.5151, 0.726], ["Si", 0.918, 0.8246, 0.9465], ["Si", 0.4761, 0.9936, 0.8398], ["Sn", 0.2654, 0.3502, 0.6577], ["O", 0.386, 0.3273, 0.688], ["O", 0.6739, 0.661, 0.878], ["O", 0.208, 0.8392, 0.6661], ["Si", 0.9374, 0.7814, 0.7043], ["O", 0.5836, 0.3672, 0.6528], ["O", 0.4068, 0.3135, 0.8602], ["O", 0.6134, 0.4892, 0.9212], ["Si", 0.5078, 0.8455, 0.6291], ["O", 0.3955, 0.161, 0.6168], ["O", 0.9453, 0.9545, 0.965], ["O", 0.5171, 0.9875, 0.6161], ["O", 0.5752, 0.0878, 0.7649], ["Si", 0.0464, 0.3194, 0.8344], ["Sn", 0.0099, 0.31, 0.7083], ["Sn", 0.4656, 0.2028, 0.7003], ["O", 0.1266, 0.2278, 0.721], ["O", 0.3612, 0.1562, 0.7963], ["Sn", 0.5774, 0.7792, 0.8689], ["O", 0.7097, 0.3463, 0.9643], ["Sn", 0.9717, 0.1362, 0.6398], ["O", 0.6756, 0.1914, 0.6593], ["O", 0.1472, 0.468, 0.82], ["O", 0.1419, 0.3094, 0.6215], ["O", 0.415, 0.4537, 0.632], ["Sn", 0.1407, 0.0618, 0.7383], ["O", 0.2823, 0.5072, 0.7473], ["O", 0.4444, 0.4208, 0.9641], ["O", 0.2955, 0.6426, 0.9626], ["O", 0.8754, 0.6819, 0.9632], ["O", 0.2556, 0.0579, 0.7039], ["O", 0.9167, 0.329, 0.848], ["O", 0.4834, 0.0292, 0.7069], ["O", 0.5382, 0.5281, 0.7302], ["Sn", 0.8604, 0.3526, 0.6425], ["O", 0.646, 0.6355, 0.657], ["Sn", 0.3872, 0.0072, 0.7806], ["O", 0.9792, 0.2863, 0.6661], ["Si", 0.7136, 0.512, 0.7864], ["O", 0.6327, 0.8784, 0.9056], ["O", 0.0556, 0.8817, 0.9269], ["Sn", 0.2414, 0.0137, 0.6453], ["O", 0.3695, 0.9066, 0.8144], ["O", 0.1534, 0.1326, 0.655], ["O", 0.4015, 0.6025, 0.8613], ["O", 0.6543, 0.8606, 0.9622], ["O", 0.1527, 0.8582, 0.617], ["Si", 0.9457, 0.1076, 0.7836], ["Si", 0.159, 0.5095, 0.9503], ["O", 0.3167, 0.9421, 0.9181], ["Sn", 0.0196, 0.69, 0.6451], ["O", 0.1166, 0.5204, 0.9182], ["Si", 0.5547, 0.2166, 0.6388], ["O", 0.9096, 0.5163, 0.6667], ["O", 0.0482, 0.4803, 0.7271], ["O", 0.2291, 0.4431, 0.6892], ["O", 0.6297, 0.5131, 0.6069], ["O", 0.9797, 0.1852, 0.8131], ["O", 0.2941, 0.3642, 0.794], ["O", 0.3684, 0.7086, 0.6179], ["O", 0.7144, 0.863, 0.8391], ["O", 0.809, 0.1665, 0.9634], ["Si", 0.4318, 0.0992, 0.9281], ["O", 0.7612, 0.5306, 0.7545], ["Sn", 0.7979, 0.8134, 0.6433], ["Sn", 0.7178, 0.0594, 0.7473], ["O", 0.316, 0.0929, 0.9536], ["O", 0.9121, 0.1951, 0.7603], ["O", 0.623, 0.1078, 0.8246]]}, "definitions": "The barrier for holes is the channel's valence edge less the insulator's, and that for electrons is the insulator's conduction edge less the channel's. By our own rule, the glass's valence edge passes over one filled level for every 20 anions, which in oxides usually puts it 0.2 to 0.7 eV under the highest, and with nitrogen can put it further. Its conduction edge passes over up to as many empty levels that are spread over fewer than ten atoms.", "notes_on_the_results": {"known_limit": "Against 12 measured cases on GaN and SiC, ten of this method's conduction edges were within about 0.8 eV, as often high as low. MgO's was about 3 eV too low, and that of an oxide of Al and Ti 1.5 eV too high. So a change in the barrier for electrons between insulators was no better than predicting none. "}, "run_times": ["r²SCAN and HSE06 on the channel's crystal (4 atoms): 11 s on 16 vCPUs (Intel Xeon).", "melt, quench and vibrations of the glass with PET-MAD, 6 runs (114 atoms): 2,376 to 2,597 s each on 4 vCPUs (AMD EPYC).", "r²SCAN relaxation of the glass in the DFT code, 6 runs (114 atoms): 171 to 1,532 s each on 16 vCPUs (AMD EPYC, Intel Xeon).", "levels of the glass in the DFT code, once with HSE06 and twice with dielectric-dependent PBE0, 6 runs (114 atoms): 334 to 746 s each on 16 vCPUs (AMD EPYC, Intel Xeon).", "melt and quench of the insulator on the channel with PET-MAD, 10 runs (297 atoms): 1,121 to 2,163 s each on 16 vCPUs (AMD EPYC, Intel Xeon).", "r²SCAN relaxation of the stack in the DFT code, 10 runs (387 atoms): 401 to 1,126 s each on 16 vCPUs (AMD EPYC, Intel Xeon)."]}